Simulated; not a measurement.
{"conductor": "NiAl (CsCl type)", "boundary": "Σ3 (111)[1-10] symmetric tilt boundary", "disorientation_deg": 60.0, "guest": "W in place of Al", "series": ["The resistance that guests add to the Σ3 (111)[1-10] symmetric tilt boundary of NiAl (CsCl type)", "The resistance that W adds to conductors' grain boundaries"], "method": "Landauer transmission at zero bias between two semi-infinite perfect crystals, from plane-wave PAW DFT in our DFT code, in r²SCAN, PBEsol and LAK (the meta-GGA of Lebeda, Aschebrock and Kümmel), all on one structure. The junction's potential comes from a slab of 61 atoms, with about 15 Å or more of each crystal, k-points that span 38 Å or more, a Gaussian smearing of 0.1 eV and no search for lower electronic states. Each crystal's potential comes from a bulk run of its own. The plane waves fade out smoothly around 480 eV in r²SCAN, 360 eV in PBEsol and 570 eV in LAK. The conductance per area, G, is averaged over the electrons' energies at 300 K, with the atoms at rest, and is summed over 1,036 inequivalent k-points in r²SCAN, which the program refined. With G₁ and G₂ the perfect crystals' ballistic conductances, the specific resistance is 1/G − (1/G₁ + 1/G₂)/2, a formula that takes the arriving electrons' directions to be randomised. 1 fΩ m² is 10⁻¹⁵ Ω m². Those sizes and methods are of the cell with 7.04 guests per nm². The clean boundary has the same cutoffs, in its own repeat.", "structure_found_by": "The clean boundary is flat, ordered and at 0 K. 665 trials on interatomic potentials, ranked by the learned potential PET-MAD, proposed its forms, at the crystal's own composition. r²SCAN relaxed the best in a periodic bicrystal, whose boundaries are about 14 Å apart, and this is the lowest that ended soundly, or the simplest that ties with it. It was then set between two perfect crystals at r²SCAN's lattice, which were held at the offset of that bicrystal's grains, and r²SCAN relaxed the 21 Å between them again, in a slab with about 7 Å or more of each. At 1.76 guests per nm², a learned potential proposed the guest's sites, r²SCAN relaxed 4 of them, and the lowest sound one was taken. Each denser cell starts from that site in a smaller repeat, with no new search, so it needn't be the lowest form at its coverage, and whether it would form wasn't calculated. Every cell was relaxed as a bicrystal with guests at one of its two boundaries, whose grains could part and slide, and then between perfect crystals as the clean one was. The guests are an ordered array, and not a random one. The dilute guest had no moment over 0.1 μB, so no cell has spin.", "tests": "On 15 ordered grain boundaries in 11 conductors, 25 Å of each crystal in the slab changed the resistance by at most 0.5%. Relaxing a region about 10 Å thicker around each of those boundaries changed its resistance by at most 2%. As a second code, SIESTA with TBtrans repeated 200 of our smaller ordered boundaries in PBEsol, on the same structures and by the same formula. Of those, 95 had a guest, and 183 were drawn at random. It gave no result on 2 more. Our DFT code's whole resistance differed from SIESTA's by a median 1.3%, and by at most 20%. In seven null tests, in which the guest was the host's own atom in a shaken supercell, the resistance came within 1.5% of the clean boundary's, and our margin for a real change is twice that. Without the refined run, what the guests add in the main method moved by a median 0.2% of the clean boundary's resistance, and by at most 3%, in 51 cells of 19 cases. A null test at copper's coherent twin was then 3.6% off, so without that run the margin is 7% at a boundary that reflects under a tenth.", "lab_check": "We found no usable measurement of what a known amount of an impurity adds to a boundary's resistance. On elemental metals' clean boundaries this method missed its lab check, as in earlier studies, since real polycrystals resisted up to several times as much.", "the_dilute_site": {"about": "In r²SCAN, PBEsol and RPBE, on r²SCAN's structures, scaled to each method's lattice, at a fixed length and at 0 K. A negative energy favours the boundary over the guest's lowest such site in the bulk. In 20 tests, twice the area moved such an energy by about 0.04 eV on average (3 to 6% of the mean size), and by 0.2 eV at most. The lab check above isn't of these energies.", "sort": "in place of Al", "distance_from_the_boundary's_plane_A": 0.0, "segregation_energy_eV": {"r²SCAN": -0.71, "PBEsol": -0.67, "RPBE": -0.57}}, "by_coverage": [{"guests_per_nm2": 1.76, "guests'_spacing_along_their_rows_and_between_those_A": [8.1, 7.0], "doubts": ["Some of these results are doubtful; see the notes after them."], "results": {"r²SCAN": {"specific_resistance_fOhm_m2": 1.35, "conductance_per_fOhm_m2": 0.4398, "perfect_crystal's_ballistic_conductance_per_fOhm_m2": 1.08, "percent_of_channels_reflected": 59.3, "program's_estimate_of_the_k_sum's_error_in_the_conductance_percent": 0.7}, "PBEsol": {"specific_resistance_fOhm_m2": 1.35, "conductance_per_fOhm_m2": 0.4406, "perfect_crystal's_ballistic_conductance_per_fOhm_m2": 1.08, "percent_of_channels_reflected": 59.3, "program's_estimate_of_the_k_sum's_error_in_the_conductance_percent": 0.8}, "LAK": {"specific_resistance_fOhm_m2": 1.35, "conductance_per_fOhm_m2": 0.4391, "perfect_crystal's_ballistic_conductance_per_fOhm_m2": 1.08, "percent_of_channels_reflected": 59.3, "program's_estimate_of_the_k_sum's_error_in_the_conductance_percent": 0.6}}, "clean_boundary's_specific_resistance_fOhm_m2": {"r²SCAN": 0.7, "PBEsol": 0.679, "LAK": 0.718}, "added_resistance_fOhm_m2": {"r²SCAN": 0.649, "PBEsol": 0.668, "LAK": 0.632}, "added_as_percent_of_the_clean": {"r²SCAN": 93, "PBEsol": 98, "LAK": 88}, "agreement": "All 3 methods with a value have it raise the resistance, by 88% to 98%.", "in_r²SCAN": {"guest's_neighbours_within_1.25_times_its_shortest_bonds_A": {"Ni": [2.57, 2.57, 2.57, 2.57, 2.57, 2.57, 2.6, 2.6], "Al": [2.94, 2.94, 2.94, 2.94, 2.94, 2.95]}, "widening_over_the_clean_boundary_A": 0.03, "grains'_slide_from_the_start_A": 0.0, "largest_change_in_a_distance_under_3.5_A_from_the_start_A": 0.01, "guest's_Bader_charge_e": 0.54}, "notes_on_the_results": {"doubts": ["In r²SCAN and PBEsol and LAK this cell or the clean one lacks the second, refined self-consistent run, so their difference is less sure."]}}, {"guests_per_nm2": 3.52, "guests'_spacing_along_their_rows_and_between_those_A": [4.0, 7.0], "doubts": ["Some of these results are doubtful; see the notes after them."], "results": {"r²SCAN": {"specific_resistance_fOhm_m2": 1.24, "conductance_per_fOhm_m2": 0.4612, "perfect_crystal's_ballistic_conductance_per_fOhm_m2": 1.08, "percent_of_channels_reflected": 57.3, "program's_estimate_of_the_k_sum's_error_in_the_conductance_percent": 0.7}, "PBEsol": {"specific_resistance_fOhm_m2": 1.22, "conductance_per_fOhm_m2": 0.4678, "perfect_crystal's_ballistic_conductance_per_fOhm_m2": 1.08, "percent_of_channels_reflected": 56.8, "program's_estimate_of_the_k_sum's_error_in_the_conductance_percent": 0.6}, "LAK": {"specific_resistance_fOhm_m2": 1.3, "conductance_per_fOhm_m2": 0.448, "perfect_crystal's_ballistic_conductance_per_fOhm_m2": 1.08, "percent_of_channels_reflected": 58.5, "program's_estimate_of_the_k_sum's_error_in_the_conductance_percent": 0.7}}, "clean_boundary's_specific_resistance_fOhm_m2": {"r²SCAN": 0.7, "PBEsol": 0.679, "LAK": 0.718}, "added_resistance_fOhm_m2": {"r²SCAN": 0.543, "PBEsol": 0.536, "LAK": 0.587}, "added_as_percent_of_the_clean": {"r²SCAN": 78, "PBEsol": 79, "LAK": 82}, "agreement": "All 3 methods with a value have it raise the resistance, by 78% to 82%.", "in_r²SCAN": {"guest's_neighbours_within_1.25_times_its_shortest_bonds_A": {"Ni": [2.57, 2.57, 2.59, 2.59, 2.59, 2.59, 2.61, 2.61], "Al": [2.93, 2.93, 2.95, 2.95, 2.95, 2.95]}, "widening_over_the_clean_boundary_A": 0.06, "grains'_slide_from_the_start_A": 0.0, "largest_change_in_a_distance_under_3.5_A_from_the_start_A": 0.07, "guest's_Bader_charge_e": 0.54}, "notes_on_the_results": {"doubts": ["In r²SCAN and PBEsol and LAK this cell or the clean one lacks the second, refined self-consistent run, so their difference is less sure."]}}, {"guests_per_nm2": 7.04, "guests'_spacing_along_their_rows_and_between_those_A": [4.0, 3.5], "doubts": ["Some of these results are doubtful; see the notes after them."], "results": {"r²SCAN": {"specific_resistance_fOhm_m2": 1.49, "conductance_per_fOhm_m2": 0.4143, "perfect_crystal's_ballistic_conductance_per_fOhm_m2": 1.08, "percent_of_channels_reflected": 61.6, "program's_estimate_of_the_k_sum's_error_in_the_conductance_percent": 0.8}, "PBEsol": {"specific_resistance_fOhm_m2": 1.45, "conductance_per_fOhm_m2": 0.4207, "perfect_crystal's_ballistic_conductance_per_fOhm_m2": 1.08, "percent_of_channels_reflected": 61.1, "program's_estimate_of_the_k_sum's_error_in_the_conductance_percent": 0.8}, "LAK": {"specific_resistance_fOhm_m2": 1.51, "conductance_per_fOhm_m2": 0.4103, "perfect_crystal's_ballistic_conductance_per_fOhm_m2": 1.08, "percent_of_channels_reflected": 61.9, "program's_estimate_of_the_k_sum's_error_in_the_conductance_percent": 0.8}}, "clean_boundary's_specific_resistance_fOhm_m2": {"r²SCAN": 0.7, "PBEsol": 0.679, "LAK": 0.718}, "added_resistance_fOhm_m2": {"r²SCAN": 0.788, "PBEsol": 0.774, "LAK": 0.792}, "added_as_percent_of_the_clean": {"r²SCAN": 113, "PBEsol": 114, "LAK": 110}, "agreement": "All 3 methods with a value have it raise the resistance, by 110% to 114%.", "in_r²SCAN": {"guest's_neighbours_within_1.25_times_its_shortest_bonds_A": {"Ni": [2.62, 2.62, 2.62, 2.62, 2.62, 2.62, 2.62, 2.62], "Al": [2.92, 2.92, 2.92, 2.93, 2.93, 2.93]}, "widening_over_the_clean_boundary_A": 0.09, "grains'_slide_from_the_start_A": 0.01, "largest_change_in_a_distance_under_3.5_A_from_the_start_A": 0.13, "guest's_Bader_charge_e": 0.51}, "notes_on_the_results": {"doubts": ["In r²SCAN and PBEsol and LAK this cell or the clean one lacks the second, refined self-consistent run, so their difference is less sure."]}}], "the_boundary": {"about": "In r²SCAN, for the clean boundary in the periodic bicrystal. A bond joins unlike atoms within 3.1 Å. An atom is disturbed if its neighbours lie, as a root mean square, over a tenth of the shortest bond from their places in either grain.", "lattice_constants_A": [2.864, 2.864, 2.864], "energy_J_m2": 0.834, "excess_volume_A3_per_A2": 0.34, "repeat's_area_A2": 14.2, "the_boundary's_plane_is": "a mirror", "disturbed_atoms_per_nm2": 35.2, "net_bonds_missing_per_nm2": 14.1, "shortest_distances_A": {"bicrystal": {"Al–Al": 2.83, "Al–Ni": 2.34, "Ni–Ni": 2.36}, "bulk": {"Al–Al": 2.86, "Al–Ni": 2.48, "Ni–Ni": 2.86}}}, "structure_at_7.04_guests_per_nm2": {"guest's_place_among_the_atoms_between_counted_from_0": 12, "repeat_in_the_plane_A": [[4.05, 0.0, 0.0], [2.025, 3.5074, 0.0]], "lower_crystal": {"fills_the_heights_below_A": 3.066, "vectors_A": [[-2.025, 3.5074, 0.0], [-4.05, 0.0, 0.0], [-2.025, 1.1691, 1.6534]], "atoms_A": [["Ni", 3.041, 1.758, 4.306], ["Al", 3.041, 1.758, 6.786]]}, "atoms_between_A": [["Al", 5.066, 2.927, 3.477], ["Ni", 3.041, 1.758, 4.31], ["Al", 1.016, 0.589, 5.13], ["Ni", 5.066, 2.927, 5.959], ["Al", 3.041, 1.758, 6.791], ["Ni", 1.016, 0.589, 7.593], ["Al", 5.066, 2.927, 8.456], ["Ni", 3.041, 1.758, 9.268], ["Al", 1.016, 0.589, 10.063], ["Ni", 5.066, 2.927, 10.991], ["Al", 3.041, 1.758, 11.855], ["Ni", 1.016, 0.589, 12.439], ["W", 5.066, 2.928, 13.613], ["Ni", 1.016, 0.589, 14.786], ["Al", 3.041, 1.758, 15.37], ["Ni", 5.065, 2.928, 16.234], ["Al", 1.016, 0.589, 17.163], ["Ni", 3.041, 1.758, 17.958], ["Al", 5.066, 2.928, 18.77], ["Ni", 1.016, 0.589, 19.632], ["Al", 3.041, 1.758, 20.434], ["Ni", 5.066, 2.928, 21.267], ["Al", 1.016, 0.589, 22.096], ["Ni", 3.041, 1.759, 22.915], ["Al", 5.066, 2.928, 23.749]], "upper_crystal": {"fills_the_heights_above_A": 24.16, "vectors_A": [[2.025, -3.5074, 0.0], [4.05, 0.0, 0.0], [2.025, -1.1691, 1.6534]], "atoms_A": [["Ni", 3.041, 1.759, 17.959], ["Al", 3.041, 1.759, 20.44]]}}, "run_times": ["r²SCAN relaxation between two leads, in our DFT code, 2 runs (41 atoms): 14 to 112 s each on 16 vCPUs (AMD EPYC, Intel Xeon).", "r²SCAN relaxation of a bicrystal and its third vector, in our DFT code, 2 runs (128 atoms): 12 to 223 s each on 32 vCPUs (AMD EPYC, Intel Xeon).", "r²SCAN relaxation between two leads, in our DFT code, 2 runs (82 to 164 atoms): 49 to 558 s each on 32 vCPUs (AMD EPYC, Intel Xeon).", "r²SCAN transmission in our DFT code, 2 runs (122 to 244 atoms): 878 to 7,503 s each on 32 vCPUs (AMD EPYC, Intel Xeon).", "PBEsol transmission in our DFT code, 2 runs (122 to 244 atoms): 746 to 2,307 s each on 32 vCPUs (AMD EPYC).", "LAK transmission in our DFT code, 2 runs (122 to 244 atoms): 6,392 to 11,211 s each on 32 vCPUs (Intel Xeon).", "r²SCAN transmission in our DFT code, 2 runs (61 atoms): 159 to 1,364 s each on 16 vCPUs (Intel Xeon 6975P-C, Intel Xeon Platinum 8259CL).", "PBEsol transmission in our DFT code, 2 runs (61 atoms): 201 to 845 s each on 16 vCPUs (Intel Xeon).", "LAK transmission in our DFT code, 2 runs (61 atoms): 148 to 1,008 s each on 16 vCPUs (AMD EPYC, Intel Xeon 6975P-C).", "r²SCAN relaxation of a bicrystal and its third vector, in our DFT code, 4 runs (32 to 64 atoms): 16 to 473 s each on 16 vCPUs (Intel Xeon)."]}